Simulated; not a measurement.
{"formula": "CaCO3", "space_group": "R-3c", "property": "lattice thermal conductivity", "of": {"temperature_K": 300}, "method": {"name": "the phonons' Boltzmann equation with three-phonon, four-phonon and isotope scattering, and wave-like tunnelling between branches, on forces from r²SCAN", "program": "The DFT code, and phono3py 4.13, with our own scripts for the force constants, the four-phonon rates and the isotopes' scattering", "known_error": "In our test of r²SCAN near 300 K on 44 crystals that are bonded in three dimensions, it lay typically 13% above single crystals' measured values and 50% above polycrystals', and one in ten was off by a factor of 2. Our first tests had four-phonon rates from the quartic constants alone. With this record's method, on r²SCAN's or r²SCAN+rVV10's forces from the DFT code, 68 crystals' conductivities near 300 K lay a median of 12% above their measured values, and missed them by a factor of 1.3 on average. Most of those have no molecular ion."}, "notes": ["The conductivity is a mean over directions, for the perfect lattice as it is at 0 K, whether or not that survives to this temperature.", "The force constants were fitted to the forces in 96 randomly displaced supercells, with Born charges found by perturbation theory with r²SCAN.", "The strongest bonds set the cubic forces' share, which says little of a loosely held atom.", "The carriers' medians are weighted by the heat that each mode carries, and that of the free path needn't be the product of the other two. These medians follow whichever modes still carry the heat, so more scattering can raise them.", "Branches are counted from the lowest at each wavevector.", "The phonons' mesh has 1,089 wavevectors, and a listed mode's share of the heat is that of all its equivalent wavevectors together. The modes nearest Γ also stand for the longer waves that the mesh misses, so their shares, and those of the lowest frequencies, depend on the mesh. The four-phonon rates are sampled at random, so the lifetime and share of a mode that is scattered mostly that way can be far off.", "Tunnelling between branches is in the conductivity, and is left out of the shares of the heat and of the medians.", "Wavevectors q are in the reciprocal axes of the conventional cell.", "The remaining notes are on the crystal's structure and ground state.", "The gap in r²SCAN is typically 20 to 30% too narrow, by our tests."], "values": {"conductivity_W_per_m_K": 3.8, "conductivity_by_axis_W_per_m_K": {"a": 3.7, "b": 3.7, "c": 4.0}, "isotopically_pure_conductivity_W_per_m_K": 3.8, "conductivity_in_100_nm_grains_W_per_m_K": 3.3, "conductivity_by_axis_within_one_100_nm_grain_W_per_m_K": {"a": 3.2, "b": 3.2, "c": 3.4}, "frequency_below_which_heat_is_carried_in_100_nm_grains_cm-1": {"50%": 106, "90%": 252}, "percent_of_heat_by_the_lowest_three_branches_in_100_nm_grains": 53, "lattice_thermal_diffusivity_mm2_per_s": 1.8, "isochoric_heat_capacity_MJ_per_m3_K": 2.15, "heat_carriers": {"median_free_path_nm": 5.4, "median_speed_km_per_s": 3.2, "median_lifetime_ps": 1.8, "percent_of_heat_capacity_that_carries_half_the_heat": 3.5}, "frequency_below_which_heat_is_carried_cm-1": {"50%": 90, "90%": 243}, "percent_of_heat_by_frequency_cm-1": {"0 to 50": 21, "50 to 100": 32, "100 to 150": 21, "150 to 200": 9, "200 to 250": 8, "250 to 300": 4, "300 to 350": 3, "over 350": 3}, "percent_of_heat_by_branch": {"1": 18, "2": 21, "3": 19, "4": 6, "5": 6, "6": 4, "7 to 30": 26}, "modes_that_carry_the_most_heat": [{"branch": 3, "at": "q = (1/11, 0, 0)", "equivalent_wavevectors": 6, "frequency_cm-1": 54, "speed_km_per_s": 7.6, "lifetime_ps": 6.8, "percent_of_heat": 3.9}, {"branch": 2, "at": "q = (1/11, 0, 0)", "equivalent_wavevectors": 6, "frequency_cm-1": 29, "speed_km_per_s": 4.4, "lifetime_ps": 17, "percent_of_heat": 3.3}, {"branch": 3, "at": "q = (0, 0, 1/3)", "equivalent_wavevectors": 2, "frequency_cm-1": 37, "speed_km_per_s": 5.7, "lifetime_ps": 23, "percent_of_heat": 2.5}, {"branch": 1, "at": "q = (0, 1/11, 1/3)", "equivalent_wavevectors": 6, "frequency_cm-1": 34, "speed_km_per_s": 4.0, "lifetime_ps": 18, "percent_of_heat": 2.4}, {"branch": 1, "at": "q = (1/11, 0, 0)", "equivalent_wavevectors": 6, "frequency_cm-1": 24, "speed_km_per_s": 3.5, "lifetime_ps": 17, "percent_of_heat": 2.1}, {"branch": 2, "at": "q = (1/11, 0, 1/3)", "equivalent_wavevectors": 6, "frequency_cm-1": 29, "speed_km_per_s": 3.0, "lifetime_ps": 25, "percent_of_heat": 2.0}, {"branch": 2, "at": "q = (1/11, 1/11, 1/3)", "equivalent_wavevectors": 12, "frequency_cm-1": 55, "speed_km_per_s": 4.6, "lifetime_ps": 5.5, "percent_of_heat": 1.6}, {"branch": 1, "at": "q = (1/11, 1/11, 1/3)", "equivalent_wavevectors": 12, "frequency_cm-1": 42, "speed_km_per_s": 3.7, "lifetime_ps": 7.8, "percent_of_heat": 1.5}], "heat_capacity_weighted_anharmonic_linewidth_percent_of_frequency": 3.0, "cubic_forces_at_classical_thermal_displacements_percent_of_harmonic": 13, "four_phonon_percent_of_heat_carrying_phonons_scattering": 17, "tunnelling_percent_of_conductivity": 12}, "measured": ["The measured thermal conductivity of the lattice is 3.63 W/(m K), along c, in the direction of greatest conductivity, at 303 K, on a single crystal (quoted by Diment and Pratt, U.S. Geological Survey Open-File Report 88-690, 1988).", "The measured thermal conductivity of the lattice is 3.16 W/(m K), in the basal plane, in the direction of least conductivity, at 303 K, on a single crystal (quoted by Diment and Pratt, U.S. Geological Survey Open-File Report 88-690, 1988).", "Defects scatter too, so a real sample's value tends to lie below a perfect crystal's.", "Measured: thermal conductivity 3.57 W/(m K) (calcite, polycrystal, 298 K, average over crystal orientations).", "Measured: thermal conductivity 4.64 W/(m K) (in the basal plane, 273 K).", "Measured: thermal conductivity 5.4 W/(m K) (calcite, along c, 300 K).", "Measured: thermal conductivity 3.59 W/(m K) (calcite).", "Measured: thermal conductivity 4.5 W/(m K) (calcite, in the basal plane, 300 K).", "Measured: thermal conductivity 5.44 W/(m K) (calcite, single crystal, along c, 273 K).", "Measured: thermal conductivity 4.5 W/(m K) (calcite, 298 K, orientation average from single-crystal values).", "Measured: thermal conductivity 3.47 W/(m K) (calcite, single crystal, in the basal plane, 273 K).", "Measured: thermal conductivity 5.5 W/(m K) (calcite, along c, 273 K)."], "structure": {"cell": {"a": 5.003, "c": 16.966}, "sites": [["Ca", "6b", 0, 0, 0], ["C", "6a", 0, 0, 0.25], ["O", "18e", 0.2571, 0, 0.25]], "relaxed_in": "r²SCAN", "starting_structure": "a calculated one from the Materials Project"}, "ground_state": {"method": "r²SCAN", "program": "dft", "energy_above_hull_meV_per_atom": 0, "magnetic_order": "none"}, "notes_on_the_results": {"notes": ["The isotopes' scattering is by Tamura's formula, with each atom's density of modes from our own sum over 33,333 wavevectors, in place of phono3py's widths.", "The four-phonon rates are our own sum of the golden rule. Beside the quartic constants, their amplitude has the cubic ones in second order, which cancel much of the quartic term where stiff bonds swing.", "Resonances, which the three-phonon rates already count, are subtracted from the four-phonon ones, and a rate that then falls below zero is set to zero.", "The conductivity along c may not be converged, since the mesh of phonons has no more wavevectors along c than the coarser one that checks it.", "The conductivity would be 19% higher without four-phonon scattering, and unchanged in the relaxation-time approximation.", "Our own correction for the longest sound waves, which phono3py's mesh samples poorly, gives 8% of the conductivity.", "The grains' walls are taken to scatter every phonon. The conductivity in grains includes 0.45 W/(m K) of tunnelling, which was calculated again with the walls' scattering added to the modes' widths. The values by axis within one grain include tunnelling.", "Tunnelling isn't calculated again for the mean values without four-phonon scattering and with one isotope of each element, but is held at 0.45 W/(m K).", "By the fitted force constants, the lowest optical mode at Γ is 98 cm⁻¹, with 79% of its kinetic energy on O and 19% on Ca; and the lowest mode of the waves that double the cell, at q = (0, 1/2, 1), is 39 cm⁻¹, moving the atoms mostly perpendicular to c, with 54% of its kinetic energy on Ca and 45% on O. Under 40 cm⁻¹ the fit can be off by tens of cm⁻¹, and can hide a weak instability. A mode can be low because its atoms are heavy, so these shares needn't show which atom is held most loosely.", "A separate calculation of its harmonic spectrum, by frozen waves, found no imaginary mode at its own wavevectors.", "The remaining notes are on the crystal's structure and ground state.", "The crystal's relaxation began in space group P2_1/c with 20 atoms in the primitive cell, and ended within 0.03 Å of the higher symmetry of space group R-3c."]}, "run_times": {"this_property": ["Drawing of randomly displaced supercells: 1 s on 4 vCPUs (AMD EPYC).", "r²SCAN single point, 98 runs: from 4 s (30 atoms, 6 k-points) to 22 s (50 atoms, 2×2×2 k-mesh) on 4 vCPUs (AMD EPYC), summing to 19 min.", "r²SCAN single point, 2 runs (50 atoms, 12 k-points): 8 to 9 s each on 16 vCPUs (AMD EPYC).", "r²SCAN DFPT permittivity and Born charges with their ground state (10 atoms, 108 k-points, further k-points of its own for the field's response): 9 s on 16 vCPUs (AMD EPYC).", "phono3py and our own script, phonon Boltzmann transport with three-phonon scattering and randomly sampled four-phonon processes, after a fit of force constants to given forces (10 atoms, 1,089 three-phonon q-points): 20 min on 16 vCPUs (AMD EPYC).", "Together these used 6.7 vCPU-hours."]}}